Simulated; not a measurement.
{"formula": "LiAgCl2", "space_group": "I-42d", "property": "spin–orbit splittings at the band edges", "method": {"name": "r²SCAN with spin–orbit coupling", "program": "dft", "known_error": "In our tests on 11 semiconductors with no atom heavier than tellurium, r²SCAN's split-off energies were typically 5% under the measured ones (in Carrier and Wei, arXiv:cond-mat/0403409), while its gaps are usually too narrow, and its spin splittings have had only one test against measurement (Sakano et al., arXiv:1205.3005)."}, "notes": ["The bands, and so the gap, were made self-consistent with spin–orbit coupling, with no atom moved.", "Coordinates of k are in the reciprocal axes of the conventional cell.", "The remaining notes are on the crystal's structure and ground state.", "r²SCAN puts Cu's and Ag's filled d levels too high, so such a compound's gap is typically 1 to 2 eV too narrow, and can close."], "values": {"r²SCAN_gap_without_the_coupling_eV": 3.06, "r²SCAN_gap_with_the_coupling_eV": 3.01, "valence_top_at": "near k = (0.06, 0, 0.02)", "conduction_bottom_at": "Γ", "valence_spin_splitting_meV": 12, "valence_spin_splitting_coefficient_α_eV_Å": 0.09, "conduction_spin_splitting_meV": 0, "conduction_spin_splitting_coefficient_α_eV_Å": "under 0.05"}, "structure": {"cell": {"a": 5.793, "c": 11.072}, "sites": [["Li", "4a", 0, 0, 0], ["Ag", "4b", 0, 0, 0.5], ["Cl", "8d", 0.2148, 0.25, 0.125]], "relaxed_in": "r²SCAN", "starting_structure": "a calculated one from the Open Quantum Materials Database"}, "ground_state": {"method": "r²SCAN", "program": "dft", "energy_above_hull_meV_per_atom": 24, "magnetic_order": "none"}, "notes_on_the_results": {"notes": ["Without the coupling, the valence edge at Γ has three levels within 201 meV. With it, the second pair of levels there lies 194 meV lower than the first, and the third 253 meV lower. The closest fit to one threefold level has a split-off energy of 110 meV, with the reverse of the coupling's sign in p orbitals. That doesn't count as a value, since unrelated levels can fit an energy so far under their spread by chance.", "Without the coupling, the conduction edge isn't a threefold level that lies clear of the other bands, so it gets no split-off energy.", "Spins at the valence edge: the band's two branches lie 12 meV apart. The edge lies 0.069 Å⁻¹ from Γ, where time reversal makes them meet, and 3.1 meV higher than the band there. Near Γ they part by 2αk, with a linear coefficient α of 0.09 eV Å across [0 0 1] and next to nothing along it. The spins turn the opposite way to k as k goes round the point, in Dresselhaus's pattern. Their component along any one axis makes up at most 50% of their squared length, with each direction of k weighted by its splitting squared. Rashba's pattern makes up 0% of the spins' squared length, with the same weights.", "Spins at the conduction edge: the band's two branches lie within 1 meV of each other. Near Γ they have no splitting that is linear in k, or one with a coefficient under 0.05 eV Å."]}, "run_times": {"this_property": ["r²SCAN+SOC single point with band energies (8 atoms, 75 k-points, with a search for the band edges over many further k-points): 18 s on 16 vCPUs (AMD EPYC)."]}}